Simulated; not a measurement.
{"formula": "Ca2Pd7In12", "space_group": "P-6", "property": "electric field gradients and quadrupole couplings", "method": {"name": "r²SCAN", "program": "our DFT code", "known_error": "In our tests on 74 crystals, 83 quadrupole couplings of various elements lay typically 10% from the measured ones, and within 25% four times in five, though small ones can be far off."}, "notes": ["The gradients are for atoms at rest. Vzz is the tensor's principal value of largest size. A coupling is the size of eQVzz/h, for the isotope's tabulated quadrupole moment Q (Stone, IAEA, INDC(NDS)-0833, 2021). A site's number counts its element's sites in the structure's order.", "Spin–orbit coupling is left out, which can move the gradients at and beside In. In our tests it moved some heavy elements' by next to nothing, and Bi's in Bi₂Se₃ by over half."], "caution": "Some of these results are doubtful; see the notes after them.", "values": {"sites": {"Ca1": {"Vzz_1e21_V_per_m2": -0.59, "asymmetry": 0.0, "isotope": "43Ca", "quadrupole_coupling_size_MHz": 0.582, "highest_NQR_line_MHz": 0.125}, "Ca2": {"Vzz_1e21_V_per_m2": -1.35, "asymmetry": 0.0, "isotope": "43Ca", "quadrupole_coupling_size_MHz": 1.33, "highest_NQR_line_MHz": 0.286}, "Pd1": {"Vzz_1e21_V_per_m2": -1.11, "asymmetry": 0.0, "isotope": "105Pd", "quadrupole_coupling_size_MHz": 17.7, "highest_NQR_line_MHz": 5.31}, "Pd2": {"Vzz_1e21_V_per_m2": 3.32, "asymmetry": 0.72, "isotope": "105Pd", "quadrupole_coupling_size_MHz": 53.0, "highest_NQR_line_MHz": 14.7}, "Pd3": {"Vzz_1e21_V_per_m2": 5.04, "asymmetry": 0.93, "isotope": "105Pd", "quadrupole_coupling_size_MHz": 80.4, "highest_NQR_line_MHz": 21.5}, "In1": {"Vzz_1e21_V_per_m2": -3.71, "asymmetry": 0.55, "Vzz_axis": "at right angles to c (towards a neighbouring Pd)", "isotope": "115In", "quadrupole_coupling_size_MHz": 69.3, "highest_NQR_line_MHz": 11.3}, "In2": {"Vzz_1e21_V_per_m2": 8.49, "asymmetry": 0.4, "Vzz_axis": "at right angles to c", "isotope": "115In", "quadrupole_coupling_size_MHz": 158, "highest_NQR_line_MHz": 26.1}, "In3": {"Vzz_1e21_V_per_m2": -7.38, "asymmetry": 0.49, "Vzz_axis": "at right angles to c (towards a neighbouring Pd)", "isotope": "115In", "quadrupole_coupling_size_MHz": 138, "highest_NQR_line_MHz": 22.5}, "In4": {"Vzz_1e21_V_per_m2": 7.29, "asymmetry": 0.82, "Vzz_axis": "at right angles to c", "isotope": "115In", "quadrupole_coupling_size_MHz": 136, "highest_NQR_line_MHz": 21.4}}}, "structure": {"cell": {"a": 10.794, "c": 4.408}, "sites": [["Ca", "1a", 0, 0, 0], ["Ca", "1d", "1/3", "2/3", 0.5], ["Pd", "1e", "2/3", "1/3", 0], ["Pd", "3j", 0.0276, 0.4563, 0], ["Pd", "3k", 0.2433, 0.2302, 0.5], ["In", "3j", 0.148, 0.747, 0], ["In", "3j", 0.3715, 0.194, 0], ["In", "3k", 0.0257, 0.2809, 0.5], ["In", "3k", 0.541, 0.417, 0.5]], "relaxed_in": "r²SCAN", "starting_structure": "a calculated one from the Alexandria database"}, "ground_state": {"method": "r²SCAN", "program": "our DFT code", "energy_above_hull_meV_per_atom": 63, "magnetic_order": "none"}, "notes_on_the_results": {"notes": ["At In1, a coarser mesh of k-points changes the gradient by 9%.", "By Löwdin's projections, In2's p orbital along the axis of Vzz holds 0.66 electrons, and the two across it 0.74 each on average; In3's p orbital along the axis of Vzz holds 0.80 electrons, and the two across it 0.72 each on average; In4's p orbital along the axis of Vzz holds 0.60 electrons, and the two across it 0.68 each on average. These counts move charge from anions to cations, so they compare only between sites with like neighbours, and to about 0.03 electron. In our tests an imbalance of under 0.2 electron followed the gradient poorly.", "The gradient at Pd1, Pd2 and Pd3 is what is left of large parts that cancel. In our repeats of gradients over 0.3 × 10²¹ V/m² that passed our other checks, our DFT code's and VASP's sizes differed by over a quarter at 3 of 36 sites of Pd and 12 of 55 of Pt.", "At Ca1, Ca2, Pd1, Pd2 and Pd3, a coarser mesh of k-points may change the gradient by up to a quarter, or by 0.04 × 10²¹ V/m² where it is small.", "Where the asymmetry is near 1, Vzz's sign and axis say little."]}, "run_times": {"this_property": ["Our DFT code, r²SCAN single point with electric field gradients, 2 runs (21 atoms): 38 s (275 k-points) and 71 s (540 k-points) on 16 vCPUs (Intel Xeon).", "Our DFT code, r²SCAN single point (21 atoms, 275 k-points): 79 s on 16 vCPUs (Intel Xeon).", "Together these used 50 vCPU-minutes."]}}